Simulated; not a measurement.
{"formula": "Sr2NF", "space_group": "R3m", "property": "band gap under pressure", "method": {"name": "r²SCAN, from cells of slightly less and more volume with the shape and atoms relaxed, at 0 K", "program": "dft", "known_error": "In our tests of r²SCAN on nine mostly stiff crystals without moments, the gap's dE/d ln V was on average 1.0 eV from the measured one and its dE/dP 7 meV per GPa, though a soft crystal's error per GPa can be many times that."}, "notes": ["The remaining notes are on the crystal's structure and ground state.", "The gap in r²SCAN is typically 20 to 30% too narrow, by our tests."], "caution": "Some of these results are doubtful; see the notes after them.", "structure": {"cell": {"a": 3.703, "c": 19.242}, "sites": [["Sr", "3a", 0, 0, 0], ["Sr", "3a", 0, 0, 0.1886], ["N", "3a", 0, 0, 0.5937], ["F", "3a", 0, 0, 0.422]], "relaxed_in": "r²SCAN", "starting_structure": "a calculated one from the Alexandria database"}, "values": {"gap_slope_with_pressure_meV_per_GPa": 62.0, "gap_slope_with_log_volume_eV": -3.39, "least_direct_gap_slope_with_log_volume_eV": -3.59, "hydrostatic_bulk_modulus_GPa": 54.6}, "ground_state": {"method": "r²SCAN", "program": "dft", "energy_above_hull_meV_per_atom": 60, "band_gap_eV": 1.81, "magnetic_order": "none"}, "notes_on_the_results": {"notes": ["With 2% less and more volume (steps of 0.02 in ln V), and the shape and atoms relaxed, the pressure changes by +1.15 and −1.04 GPa, which is a bulk modulus of 54.6 GPa. Each 1% of volume changes a by 0.31% and c by 0.37%.", "The r²SCAN gap changes by +70 meV when squeezed and by −66 meV when stretched, so dE/d ln V is −3.39 eV and dE/dP is 62.0 meV per GPa.", "The least direct gap changes by +74 meV when squeezed and by −69 meV when stretched, so its dE/d ln V is −3.59 eV and its dE/dP is 65.8 meV per GPa.", "In this method a strain lowers the structure's energy, so it is mechanically unstable, and these results are for it with its symmetry kept.", "The remaining notes are on the crystal's structure and ground state.", "The crystal lies 60 meV per atom above another structure of this formula, one built by analogy in space group R-3m."]}, "run_times": {"this_property": ["r²SCAN relaxation in a fixed cell, 5 runs (4 atoms, 500 k-points): from 12 s (1 step) to 24 s (4 steps) on 4 vCPUs (Intel Xeon), summing to 84 s.", "r²SCAN single point with band energies, 3 runs (4 atoms, 108 k-points, bands at 35 k-points): 7 to 9 s each on 4 vCPUs (Intel Xeon), summing to 23 s.", "Together these used 7.1 vCPU-minutes."]}}